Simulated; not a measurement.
{"formula": "In2W3O12", "space_group": "Pbcn", "property": "shifts of the vibrations at Γ with pressure", "method": {"name": "harmonic modes at Γ, from force constants by perturbation theory in r²SCAN, in cells with 2% less and more volume, with the shape and atoms relaxed", "program": "The DFT code, with our own scripts for the modes and their slopes", "known_error": "In our tests on 14 insulators without moments, half of 62 measured slopes, all under 10 cm⁻¹ per GPa, were met within 0.4, and nine in ten within 1.1."}, "notes": ["A Grüneisen parameter is −d ln ν/d ln V, and a slope is that times the frequency over the bulk modulus, both at zero pressure and 0 K.", "Under 50 cm⁻¹ neither a Grüneisen parameter nor a slope counts as a value, since a small error in the forces can change them much.", "In our tests, two codes' Grüneisen parameters differed by up to 0.15 for lines above 170 cm⁻¹, and mostly by up to 0.4 for those from 90 to 150, and none under 90 was compared. For a line near 90 cm⁻¹ that pressure softens fast, they were −5.9 and −4.4.", "Polar modes are taken at their transverse frequencies.", "The values leave out spin–orbit coupling.", "The remaining notes are on the crystal's structure and ground state.", "In a wide-gap oxide of Ti, V, Nb, Ta, Mo or W, the gap in r²SCAN is typically 0 to 15% below the measured edge of absorption, by our tests."], "caution": "Some of these results are doubtful; see the notes after them.", "structure": {"cell": {"a": 13.412, "b": 9.7, "c": 9.796}, "sites": [["In", "8d", 0.1191, 0.2508, 0.0362], ["W", "4c", 0, 0.5243, 0.25], ["W", "8d", 0.1453, 0.1012, 0.3791], ["O", "8d", 0.0282, 0.175, 0.4184], ["O", "8d", 0.0574, 0.3718, 0.876], ["O", "8d", 0.0924, 0.4181, 0.1742], ["O", "8d", 0.1402, 0.0798, 0.9039], ["O", "8d", 0.1736, 0.1334, 0.2049], ["O", "8d", 0.2372, 0.1749, 0.4866]], "relaxed_in": "r²SCAN", "starting_structure": "a calculated one from the Materials Project"}, "values": {"highest_mode_slope_cm-1_per_GPa": 3.8, "highest_mode_gruneisen_parameter": 0.11, "least_gruneisen_parameter_of_modes_from_50_cm-1": null, "modes": [{"frequency_cm-1": 9, "symmetry": "B1g", "allowed_in": "Raman", "gruneisen_parameter": null, "slope_cm-1_per_GPa": null, "kinetic_energy_and_motion": "O 85%; turns WO₄ groups"}, {"frequency_cm-1": 35, "symmetry": "B3g", "allowed_in": "Raman", "gruneisen_parameter": null, "slope_cm-1_per_GPa": null, "kinetic_energy_and_motion": "W 45%, O 39%, In 17%; shifts WO₄ groups"}, {"frequency_cm-1": 39, "symmetry": "Au", "allowed_in": "neither Raman nor infrared", "gruneisen_parameter": null, "slope_cm-1_per_GPa": null, "kinetic_energy_and_motion": "W 46%, In 28%, O 26%; shifts WO₄ groups"}, {"frequency_cm-1": 42, "symmetry": "B3u", "allowed_in": "infrared", "gruneisen_parameter": null, "slope_cm-1_per_GPa": null, "kinetic_energy_and_motion": "W 51%, In 30%, O 19%; shifts WO₄ groups"}, {"frequency_cm-1": 42, "symmetry": "Ag", "allowed_in": "Raman", "gruneisen_parameter": null, "slope_cm-1_per_GPa": null, "kinetic_energy_and_motion": "W 52%, O 39%; shifts WO₄ groups"}, {"frequency_cm-1": 47, "symmetry": "B1g", "allowed_in": "Raman", "gruneisen_parameter": null, "slope_cm-1_per_GPa": null, "kinetic_energy_and_motion": "W 49%, O 37%; shifts WO₄ groups"}, {"frequency_cm-1": 48, "symmetry": "Au", "allowed_in": "neither Raman nor infrared", "gruneisen_parameter": null, "slope_cm-1_per_GPa": null, "kinetic_energy_and_motion": "W 49%, In 28%, O 23%; shifts WO₄ groups"}, {"frequency_cm-1": 49, "symmetry": "B3g", "allowed_in": "Raman", "gruneisen_parameter": null, "slope_cm-1_per_GPa": null, "kinetic_energy_and_motion": "O 52%, W 36%"}, {"frequency_cm-1": 49, "symmetry": "B1u", "allowed_in": "infrared", "gruneisen_parameter": null, "slope_cm-1_per_GPa": null, "kinetic_energy_and_motion": "W 58%, O 27%; shifts WO₄ groups"}, {"frequency_cm-1": 53, "symmetry": "B2g", "allowed_in": "Raman", "gruneisen_parameter": -2.0, "slope_cm-1_per_GPa": -3.5, "kinetic_energy_and_motion": "W 58%, O 34%; shifts WO₄ groups"}, {"frequency_cm-1": 54, "symmetry": "B1u", "allowed_in": "infrared", "gruneisen_parameter": -1.5, "slope_cm-1_per_GPa": -2.8, "kinetic_energy_and_motion": "W 59%, O 28%; shifts WO₄ groups"}, {"frequency_cm-1": 61, "symmetry": "B3g", "allowed_in": "Raman", "gruneisen_parameter": -1.4, "slope_cm-1_per_GPa": -3.0, "kinetic_energy_and_motion": "O 48%, In 28%, W 24%"}, {"frequency_cm-1": 63, "symmetry": "B3u", "allowed_in": "infrared", "gruneisen_parameter": -0.8, "slope_cm-1_per_GPa": -1.6, "kinetic_energy_and_motion": "W 63%, O 37%; shifts WO₄ groups"}, {"frequency_cm-1": 63, "symmetry": "B1g", "allowed_in": "Raman", "gruneisen_parameter": null, "slope_cm-1_per_GPa": null, "kinetic_energy_and_motion": "O 61%, W 29%"}, {"frequency_cm-1": 64, "symmetry": "B3g", "allowed_in": "Raman", "gruneisen_parameter": null, "slope_cm-1_per_GPa": null, "kinetic_energy_and_motion": "O 52%, W 46%; shifts WO₄ groups"}, {"frequency_cm-1": 66, "symmetry": "B2g", "allowed_in": "Raman", "gruneisen_parameter": null, "slope_cm-1_per_GPa": null, "kinetic_energy_and_motion": "O 69%, In 17%; turns WO₄ groups"}, {"frequency_cm-1": 68, "symmetry": "Ag", "allowed_in": "Raman", "gruneisen_parameter": null, "slope_cm-1_per_GPa": null, "kinetic_energy_and_motion": "W 52%, O 30%, In 18%; shifts WO₄ groups"}, {"frequency_cm-1": 71, "symmetry": "B2u", "allowed_in": "infrared", "gruneisen_parameter": null, "slope_cm-1_per_GPa": null, "kinetic_energy_and_motion": "O 45%, W 44%"}, {"frequency_cm-1": 71, "symmetry": "B1g", "allowed_in": "Raman", "gruneisen_parameter": 2.1, "slope_cm-1_per_GPa": 5.1, "kinetic_energy_and_motion": "O 47%, W 46%; shifts WO₄ groups"}, {"frequency_cm-1": 72, "symmetry": "B3u", "allowed_in": "infrared", "gruneisen_parameter": 0.7, "slope_cm-1_per_GPa": 1.8, "kinetic_energy_and_motion": "W 54%, O 44%; shifts WO₄ groups"}, {"frequency_cm-1": 72, "symmetry": "B3g", "allowed_in": "Raman", "gruneisen_parameter": 1.3, "slope_cm-1_per_GPa": 3.2, "kinetic_energy_and_motion": "W 56%, O 37%; shifts WO₄ groups"}, {"frequency_cm-1": 76, "symmetry": "Ag", "allowed_in": "Raman", "gruneisen_parameter": 0.8, "slope_cm-1_per_GPa": 2.0, "kinetic_energy_and_motion": "W 40%, O 31%, In 28%"}, {"frequency_cm-1": 77, "symmetry": "B1u", "allowed_in": "infrared", "gruneisen_parameter": 2.2, "slope_cm-1_per_GPa": 5.9, "kinetic_energy_and_motion": "W 53%, O 43%; shifts WO₄ groups"}, {"frequency_cm-1": 80, "symmetry": "B2g", "allowed_in": "Raman", "gruneisen_parameter": 1.2, "slope_cm-1_per_GPa": 3.4, "kinetic_energy_and_motion": "O 57%, In 26%, W 18%"}, {"frequency_cm-1": 81, "symmetry": "Au", "allowed_in": "neither Raman nor infrared", "gruneisen_parameter": 1.2, "slope_cm-1_per_GPa": 3.2, "kinetic_energy_and_motion": "W 70%, O 22%; shifts WO₄ groups"}, {"frequency_cm-1": 82, "symmetry": "B3u", "allowed_in": "infrared", "gruneisen_parameter": -1.0, "slope_cm-1_per_GPa": -2.9, "kinetic_energy_and_motion": "W 48%, O 34%, In 18%; shifts WO₄ groups"}, {"frequency_cm-1": 83, "symmetry": "B1g", "allowed_in": "Raman", "gruneisen_parameter": -0.6, "slope_cm-1_per_GPa": -1.6, "kinetic_energy_and_motion": "W 54%, In 29%, O 17%; shifts WO₄ groups"}, {"frequency_cm-1": 85, "symmetry": "B2u", "allowed_in": "infrared", "gruneisen_parameter": null, "slope_cm-1_per_GPa": null, "kinetic_energy_and_motion": "O 53%, W 47%; shifts WO₄ groups"}, {"frequency_cm-1": 85, "symmetry": "Ag", "allowed_in": "Raman", "gruneisen_parameter": null, "slope_cm-1_per_GPa": null, "kinetic_energy_and_motion": "O 48%, In 31%, W 22%"}, {"frequency_cm-1": 86, "symmetry": "B3g", "allowed_in": "Raman", "gruneisen_parameter": -0.3, "slope_cm-1_per_GPa": -0.8, "kinetic_energy_and_motion": "W 50%, O 33%, In 17%; shifts WO₄ groups"}, {"frequency_cm-1": 87, "symmetry": "B2g", "allowed_in": "Raman", "gruneisen_parameter": null, "slope_cm-1_per_GPa": null, "kinetic_energy_and_motion": "W 50%, O 49%; shifts WO₄ groups"}, {"frequency_cm-1": 90, "symmetry": "Au", "allowed_in": "neither Raman nor infrared", "gruneisen_parameter": null, "slope_cm-1_per_GPa": null, "kinetic_energy_and_motion": "O 59%, W 35%"}, {"frequency_cm-1": 92, "symmetry": "B2g", "allowed_in": "Raman", "gruneisen_parameter": 0.9, "slope_cm-1_per_GPa": 2.9, "kinetic_energy_and_motion": "W 60%, O 37%; shifts WO₄ groups"}, {"frequency_cm-1": 93, "symmetry": "B3u", "allowed_in": "infrared", "gruneisen_parameter": -2.9, "slope_cm-1_per_GPa": -9.1, "kinetic_energy_and_motion": "O 81%, W 16%; turns WO₄ groups"}, {"frequency_cm-1": 93, "symmetry": "Ag", "allowed_in": "Raman", "gruneisen_parameter": null, "slope_cm-1_per_GPa": null, "kinetic_energy_and_motion": "W 63%, O 34%; shifts WO₄ groups"}, {"frequency_cm-1": 93, "symmetry": "B2u", "allowed_in": "infrared", "gruneisen_parameter": 0.9, "slope_cm-1_per_GPa": 3.0, "kinetic_energy_and_motion": "W 53%, O 34%; shifts WO₄ groups"}, {"frequency_cm-1": 97, "symmetry": "B1g", "allowed_in": "Raman", "gruneisen_parameter": -0.6, "slope_cm-1_per_GPa": -2.1, "kinetic_energy_and_motion": "O 57%, W 25%, In 18%"}, {"frequency_cm-1": 104, "symmetry": "B1u", "allowed_in": "infrared", "gruneisen_parameter": -0.7, "slope_cm-1_per_GPa": -2.6, "kinetic_energy_and_motion": "W 60%, O 36%; shifts WO₄ groups"}, {"frequency_cm-1": 104, "symmetry": "Au", "allowed_in": "neither Raman nor infrared", "gruneisen_parameter": null, "slope_cm-1_per_GPa": null, "kinetic_energy_and_motion": "O 63%, In 20%, W 17%; turns WO₄ groups"}, {"frequency_cm-1": 114, "symmetry": "B1g", "allowed_in": "Raman", "gruneisen_parameter": 0.1, "slope_cm-1_per_GPa": 0.5, "kinetic_energy_and_motion": "O 53%, W 40%"}, {"frequency_cm-1": 118, "symmetry": "Ag", "allowed_in": "Raman", "gruneisen_parameter": null, "slope_cm-1_per_GPa": null, "kinetic_energy_and_motion": "O 71%, W 15%; turns WO₄ groups"}, {"frequency_cm-1": 122, "symmetry": "B1g", "allowed_in": "Raman", "gruneisen_parameter": 0.2, "slope_cm-1_per_GPa": 0.8, "kinetic_energy_and_motion": "W 67%, O 29%; shifts WO₄ groups"}, {"frequency_cm-1": 122, "symmetry": "B2u", "allowed_in": "infrared", "gruneisen_parameter": null, "slope_cm-1_per_GPa": null, "kinetic_energy_and_motion": "O 67%, In 22%; turns WO₄ groups"}, {"frequency_cm-1": 126, "symmetry": "Au", "allowed_in": "neither Raman nor infrared", "gruneisen_parameter": null, "slope_cm-1_per_GPa": null, "kinetic_energy_and_motion": "O 70%, W 22%; turns WO₄ groups"}, {"frequency_cm-1": 127, "symmetry": "B2g", "allowed_in": "Raman", "gruneisen_parameter": 0.4, "slope_cm-1_per_GPa": 1.8, "kinetic_energy_and_motion": "O 68%, W 25%; turns WO₄ groups"}, {"frequency_cm-1": 130, "symmetry": "B3g", "allowed_in": "Raman", "gruneisen_parameter": -0.8, "slope_cm-1_per_GPa": -3.8, "kinetic_energy_and_motion": "O 65%, In 18%, W 17%; turns WO₄ groups"}, {"frequency_cm-1": 133, "symmetry": "B3g", "allowed_in": "Raman", "gruneisen_parameter": 1.7, "slope_cm-1_per_GPa": 8.0, "kinetic_energy_and_motion": "O 64%, W 36%; turns WO₄ groups"}, {"frequency_cm-1": 135, "symmetry": "B1u", "allowed_in": "infrared", "gruneisen_parameter": -0.9, "slope_cm-1_per_GPa": -4.1, "kinetic_energy_and_motion": "O 70%, W 19%; turns WO₄ groups"}, {"frequency_cm-1": 140, "symmetry": "B1u", "allowed_in": "infrared", "gruneisen_parameter": -1.6, "slope_cm-1_per_GPa": -7.9, "kinetic_energy_and_motion": "O 81%; turns WO₄ groups"}, {"frequency_cm-1": 142, "symmetry": "B2u", "allowed_in": "infrared", "gruneisen_parameter": -0.1, "slope_cm-1_per_GPa": -0.2, "kinetic_energy_and_motion": "O 42%, W 41%, In 17%"}, {"frequency_cm-1": 146, "symmetry": "B1u", "allowed_in": "infrared", "gruneisen_parameter": -1.4, "slope_cm-1_per_GPa": -7.2, "kinetic_energy_and_motion": "O 90%; turns WO₄ groups"}, {"frequency_cm-1": 148, "symmetry": "B2g", "allowed_in": "Raman", "gruneisen_parameter": -0.7, "slope_cm-1_per_GPa": -3.7, "kinetic_energy_and_motion": "W 47%, O 38%; shifts WO₄ groups"}, {"frequency_cm-1": 150, "symmetry": "B3u", "allowed_in": "infrared", "gruneisen_parameter": -1.1, "slope_cm-1_per_GPa": -5.7, "kinetic_energy_and_motion": "O 61%, W 23%, In 16%; turns WO₄ groups"}, {"frequency_cm-1": 151, "symmetry": "B3g", "allowed_in": "Raman", "gruneisen_parameter": null, "slope_cm-1_per_GPa": null, "kinetic_energy_and_motion": "O 62%, In 21%, W 17%; turns WO₄ groups"}, {"frequency_cm-1": 154, "symmetry": "Ag", "allowed_in": "Raman", "gruneisen_parameter": 0.8, "slope_cm-1_per_GPa": 4.3, "kinetic_energy_and_motion": "O 83%; turns WO₄ groups"}, {"frequency_cm-1": 154, "symmetry": "Au", "allowed_in": "neither Raman nor infrared", "gruneisen_parameter": null, "slope_cm-1_per_GPa": null, "kinetic_energy_and_motion": "O 75%, In 20%; turns WO₄ groups"}, {"frequency_cm-1": 154, "symmetry": "B3u", "allowed_in": "infrared", "gruneisen_parameter": 0.1, "slope_cm-1_per_GPa": 0.3, "kinetic_energy_and_motion": "O 73%, In 20%; turns WO₄ groups"}, {"frequency_cm-1": 158, "symmetry": "B3u", "allowed_in": "infrared", "gruneisen_parameter": 0.3, "slope_cm-1_per_GPa": 1.4, "kinetic_energy_and_motion": "O 77%, In 15%; turns WO₄ groups"}, {"frequency_cm-1": 165, "symmetry": "B1g", "allowed_in": "Raman", "gruneisen_parameter": -0.9, "slope_cm-1_per_GPa": -5.3, "kinetic_energy_and_motion": "In 49%, O 35%, W 16%"}, {"frequency_cm-1": 169, "symmetry": "B1u", "allowed_in": "infrared", "gruneisen_parameter": -0.3, "slope_cm-1_per_GPa": -1.9, "kinetic_energy_and_motion": "In 47%, O 44%"}, {"frequency_cm-1": 169, "symmetry": "B2u", "allowed_in": "infrared", "gruneisen_parameter": -0.8, "slope_cm-1_per_GPa": -4.9, "kinetic_energy_and_motion": "O 83%; turns WO₄ groups"}, {"frequency_cm-1": 172, "symmetry": "B2g", "allowed_in": "Raman", "gruneisen_parameter": -0.5, "slope_cm-1_per_GPa": -3.0, "kinetic_energy_and_motion": "In 63%, O 26%"}, {"frequency_cm-1": 173, "symmetry": "Ag", "allowed_in": "Raman", "gruneisen_parameter": -1.06, "slope_cm-1_per_GPa": -6.3, "kinetic_energy_and_motion": "O 69%, In 19%; turns WO₄ groups"}, {"frequency_cm-1": 175, "symmetry": "B2u", "allowed_in": "infrared", "gruneisen_parameter": 0.75, "slope_cm-1_per_GPa": 4.5, "kinetic_energy_and_motion": "In 59%, O 25%, W 16%"}, {"frequency_cm-1": 177, "symmetry": "B3u", "allowed_in": "infrared", "gruneisen_parameter": 0.26, "slope_cm-1_per_GPa": 1.6, "kinetic_energy_and_motion": "O 56%, In 22%, W 22%"}, {"frequency_cm-1": 177, "symmetry": "B1u", "allowed_in": "infrared", "gruneisen_parameter": 0.39, "slope_cm-1_per_GPa": 2.4, "kinetic_energy_and_motion": "O 47%, In 32%, W 21%"}, {"frequency_cm-1": 184, "symmetry": "Au", "allowed_in": "neither Raman nor infrared", "gruneisen_parameter": -0.12, "slope_cm-1_per_GPa": -0.8, "kinetic_energy_and_motion": "O 44%, In 35%, W 21%"}, {"frequency_cm-1": 185, "symmetry": "B3g", "allowed_in": "Raman", "gruneisen_parameter": 0.65, "slope_cm-1_per_GPa": 4.2, "kinetic_energy_and_motion": "In 60%, O 36%"}, {"frequency_cm-1": 187, "symmetry": "B2g", "allowed_in": "Raman", "gruneisen_parameter": null, "slope_cm-1_per_GPa": null, "kinetic_energy_and_motion": "O 62%, In 24%; turns WO₄ groups"}, {"frequency_cm-1": 188, "symmetry": "B1g", "allowed_in": "Raman", "gruneisen_parameter": 0.46, "slope_cm-1_per_GPa": 3.0, "kinetic_energy_and_motion": "O 54%, In 37%"}, {"frequency_cm-1": 190, "symmetry": "B3u", "allowed_in": "infrared", "gruneisen_parameter": 0.67, "slope_cm-1_per_GPa": 4.4, "kinetic_energy_and_motion": "In 58%, O 40%"}, {"frequency_cm-1": 193, "symmetry": "B1g", "allowed_in": "Raman", "gruneisen_parameter": -0.87, "slope_cm-1_per_GPa": -5.8, "kinetic_energy_and_motion": "O 64%, W 21%, In 15%"}, {"frequency_cm-1": 193, "symmetry": "Ag", "allowed_in": "Raman", "gruneisen_parameter": 0.5, "slope_cm-1_per_GPa": 3.3, "kinetic_energy_and_motion": "In 64%, O 27%"}, {"frequency_cm-1": 197, "symmetry": "B1u", "allowed_in": "infrared", "gruneisen_parameter": 0.16, "slope_cm-1_per_GPa": 1.1, "kinetic_energy_and_motion": "In 50%, O 36%"}, {"frequency_cm-1": 197, "symmetry": "B2u", "allowed_in": "infrared", "gruneisen_parameter": -0.02, "slope_cm-1_per_GPa": -0.2, "kinetic_energy_and_motion": "O 49%, In 36%"}, {"frequency_cm-1": 200, "symmetry": "B3g", "allowed_in": "Raman", "gruneisen_parameter": -1.26, "slope_cm-1_per_GPa": -8.7, "kinetic_energy_and_motion": "O 69%, W 22%; turns WO₄ groups"}, {"frequency_cm-1": 203, "symmetry": "B2g", "allowed_in": "Raman", "gruneisen_parameter": 1.32, "slope_cm-1_per_GPa": 9.2, "kinetic_energy_and_motion": "In 64%, O 31%"}, {"frequency_cm-1": 204, "symmetry": "Au", "allowed_in": "neither Raman nor infrared", "gruneisen_parameter": -0.1, "slope_cm-1_per_GPa": -0.7, "kinetic_energy_and_motion": "In 44%, O 39%, W 17%"}, {"frequency_cm-1": 211, "symmetry": "B1g", "allowed_in": "Raman", "gruneisen_parameter": 1.07, "slope_cm-1_per_GPa": 7.7, "kinetic_energy_and_motion": "O 55%, In 43%"}, {"frequency_cm-1": 215, "symmetry": "B2u", "allowed_in": "infrared", "gruneisen_parameter": 0.77, "slope_cm-1_per_GPa": 5.7, "kinetic_energy_and_motion": "In 48%, O 46%"}, {"frequency_cm-1": 218, "symmetry": "B1u", "allowed_in": "infrared", "gruneisen_parameter": 1.15, "slope_cm-1_per_GPa": 8.6, "kinetic_energy_and_motion": "O 63%, In 36%"}, {"frequency_cm-1": 220, "symmetry": "Ag", "allowed_in": "Raman", "gruneisen_parameter": -0.28, "slope_cm-1_per_GPa": -2.1, "kinetic_energy_and_motion": "In 49%, O 37%"}, {"frequency_cm-1": 221, "symmetry": "B3g", "allowed_in": "Raman", "gruneisen_parameter": -0.27, "slope_cm-1_per_GPa": -2.1, "kinetic_energy_and_motion": "In 48%, O 40%"}, {"frequency_cm-1": 222, "symmetry": "Au", "allowed_in": "neither Raman nor infrared", "gruneisen_parameter": 0.23, "slope_cm-1_per_GPa": 1.7, "kinetic_energy_and_motion": "In 50%, O 37%"}, {"frequency_cm-1": 225, "symmetry": "B3u", "allowed_in": "infrared", "gruneisen_parameter": -0.09, "slope_cm-1_per_GPa": -0.7, "kinetic_energy_and_motion": "In 48%, O 38%"}, {"frequency_cm-1": 239, "symmetry": "B3g", "allowed_in": "Raman", "gruneisen_parameter": 0.04, "slope_cm-1_per_GPa": 0.3, "kinetic_energy_and_motion": "O 40%, In 36%, W 25%"}, {"frequency_cm-1": 242, "symmetry": "Ag", "allowed_in": "Raman", "gruneisen_parameter": 0.37, "slope_cm-1_per_GPa": 3.1, "kinetic_energy_and_motion": "O 44%, In 38%, W 18%"}, {"frequency_cm-1": 243, "symmetry": "B2g", "allowed_in": "Raman", "gruneisen_parameter": 0.39, "slope_cm-1_per_GPa": 3.3, "kinetic_energy_and_motion": "O 48%, In 37%, W 15%"}, {"frequency_cm-1": 243, "symmetry": "B3u", "allowed_in": "infrared", "gruneisen_parameter": -0.34, "slope_cm-1_per_GPa": -2.9, "kinetic_energy_and_motion": "O 63%, In 21%, W 16%"}, {"frequency_cm-1": 243, "symmetry": "B1g", "allowed_in": "Raman", "gruneisen_parameter": -0.15, "slope_cm-1_per_GPa": -1.3, "kinetic_energy_and_motion": "O 45%, In 38%, W 17%"}, {"frequency_cm-1": 245, "symmetry": "Au", "allowed_in": "neither Raman nor infrared", "gruneisen_parameter": 0.92, "slope_cm-1_per_GPa": 7.7, "kinetic_energy_and_motion": "O 58%, In 27%"}, {"frequency_cm-1": 245, "symmetry": "B1u", "allowed_in": "infrared", "gruneisen_parameter": -0.42, "slope_cm-1_per_GPa": -3.6, "kinetic_energy_and_motion": "O 61%, In 22%, W 17%"}, {"frequency_cm-1": 248, "symmetry": "B2u", "allowed_in": "infrared", "gruneisen_parameter": 1.4, "slope_cm-1_per_GPa": 12.0, "kinetic_energy_and_motion": "O 56%, In 28%, W 16%"}, {"frequency_cm-1": 272, "symmetry": "B3u", "allowed_in": "infrared", "gruneisen_parameter": -0.02, "slope_cm-1_per_GPa": -0.2, "kinetic_energy_and_motion": "O 84%, W 16%; bends WO₄ groups"}, {"frequency_cm-1": 272, "symmetry": "Au", "allowed_in": "neither Raman nor infrared", "gruneisen_parameter": -0.23, "slope_cm-1_per_GPa": -2.2, "kinetic_energy_and_motion": "O 93%; bends WO₄ groups"}, {"frequency_cm-1": 279, "symmetry": "B1u", "allowed_in": "infrared", "gruneisen_parameter": null, "slope_cm-1_per_GPa": null, "kinetic_energy_and_motion": "O 87%; bends WO₄ groups"}, {"frequency_cm-1": 279, "symmetry": "Ag", "allowed_in": "Raman", "gruneisen_parameter": -0.06, "slope_cm-1_per_GPa": -0.6, "kinetic_energy_and_motion": "O 86%; bends WO₄ groups"}, {"frequency_cm-1": 281, "symmetry": "B1u", "allowed_in": "infrared", "gruneisen_parameter": -0.31, "slope_cm-1_per_GPa": -3.0, "kinetic_energy_and_motion": "O 88%; bends WO₄ groups"}, {"frequency_cm-1": 281, "symmetry": "B2u", "allowed_in": "infrared", "gruneisen_parameter": -0.03, "slope_cm-1_per_GPa": -0.3, "kinetic_energy_and_motion": "O 96%; bends WO₄ groups"}, {"frequency_cm-1": 281, "symmetry": "B1g", "allowed_in": "Raman", "gruneisen_parameter": -0.2, "slope_cm-1_per_GPa": -2.0, "kinetic_energy_and_motion": "O 84%; bends WO₄ groups"}, {"frequency_cm-1": 283, "symmetry": "B3u", "allowed_in": "infrared", "gruneisen_parameter": -0.29, "slope_cm-1_per_GPa": -2.9, "kinetic_energy_and_motion": "O 84%; bends WO₄ groups"}, {"frequency_cm-1": 283, "symmetry": "B2u", "allowed_in": "infrared", "gruneisen_parameter": -0.38, "slope_cm-1_per_GPa": -3.7, "kinetic_energy_and_motion": "O 87%; bends WO₄ groups"}, {"frequency_cm-1": 288, "symmetry": "B3g", "allowed_in": "Raman", "gruneisen_parameter": -0.08, "slope_cm-1_per_GPa": -0.8, "kinetic_energy_and_motion": "O 88%; bends WO₄ groups"}, {"frequency_cm-1": 289, "symmetry": "B2g", "allowed_in": "Raman", "gruneisen_parameter": -0.03, "slope_cm-1_per_GPa": -0.3, "kinetic_energy_and_motion": "O 82%; bends WO₄ groups"}, {"frequency_cm-1": 293, "symmetry": "Au", "allowed_in": "neither Raman nor infrared", "gruneisen_parameter": -0.51, "slope_cm-1_per_GPa": -5.2, "kinetic_energy_and_motion": "O 88%; bends WO₄ groups"}, {"frequency_cm-1": 294, "symmetry": "Ag", "allowed_in": "Raman", "gruneisen_parameter": 0.31, "slope_cm-1_per_GPa": 3.2, "kinetic_energy_and_motion": "O 90%; bends WO₄ groups"}, {"frequency_cm-1": 296, "symmetry": "B3g", "allowed_in": "Raman", "gruneisen_parameter": 0.09, "slope_cm-1_per_GPa": 0.9, "kinetic_energy_and_motion": "O 85%; bends WO₄ groups"}, {"frequency_cm-1": 297, "symmetry": "B1u", "allowed_in": "infrared", "gruneisen_parameter": -0.06, "slope_cm-1_per_GPa": -0.6, "kinetic_energy_and_motion": "O 89%; bends WO₄ groups"}, {"frequency_cm-1": 299, "symmetry": "Au", "allowed_in": "neither Raman nor infrared", "gruneisen_parameter": 0.02, "slope_cm-1_per_GPa": 0.2, "kinetic_energy_and_motion": "O 89%; bends WO₄ groups"}, {"frequency_cm-1": 305, "symmetry": "B2u", "allowed_in": "infrared", "gruneisen_parameter": -0.38, "slope_cm-1_per_GPa": -4.0, "kinetic_energy_and_motion": "O 86%; bends WO₄ groups"}, {"frequency_cm-1": 307, "symmetry": "B3u", "allowed_in": "infrared", "gruneisen_parameter": -0.16, "slope_cm-1_per_GPa": -1.6, "kinetic_energy_and_motion": "O 93%; bends WO₄ groups"}, {"frequency_cm-1": 307, "symmetry": "B3g", "allowed_in": "Raman", "gruneisen_parameter": -0.03, "slope_cm-1_per_GPa": -0.3, "kinetic_energy_and_motion": "O 84%; bends WO₄ groups"}, {"frequency_cm-1": 308, "symmetry": "B1g", "allowed_in": "Raman", "gruneisen_parameter": 0.21, "slope_cm-1_per_GPa": 2.2, "kinetic_energy_and_motion": "O 90%; bends WO₄ groups"}, {"frequency_cm-1": 312, "symmetry": "B1g", "allowed_in": "Raman", "gruneisen_parameter": -0.02, "slope_cm-1_per_GPa": -0.3, "kinetic_energy_and_motion": "O 88%; bends WO₄ groups"}, {"frequency_cm-1": 313, "symmetry": "B2g", "allowed_in": "Raman", "gruneisen_parameter": 0.14, "slope_cm-1_per_GPa": 1.5, "kinetic_energy_and_motion": "O 96%; bends WO₄ groups"}, {"frequency_cm-1": 317, "symmetry": "Au", "allowed_in": "neither Raman nor infrared", "gruneisen_parameter": 0.47, "slope_cm-1_per_GPa": 5.2, "kinetic_energy_and_motion": "O 89%; bends WO₄ groups"}, {"frequency_cm-1": 318, "symmetry": "Ag", "allowed_in": "Raman", "gruneisen_parameter": 0.68, "slope_cm-1_per_GPa": 7.4, "kinetic_energy_and_motion": "O 86%; bends WO₄ groups"}, {"frequency_cm-1": 318, "symmetry": "B1u", "allowed_in": "infrared", "gruneisen_parameter": 1.07, "slope_cm-1_per_GPa": 11.7, "kinetic_energy_and_motion": "O 90%; bends WO₄ groups"}, {"frequency_cm-1": 319, "symmetry": "B2g", "allowed_in": "Raman", "gruneisen_parameter": 0.16, "slope_cm-1_per_GPa": 1.8, "kinetic_energy_and_motion": "O 92%; bends WO₄ groups"}, {"frequency_cm-1": 320, "symmetry": "Ag", "allowed_in": "Raman", "gruneisen_parameter": -0.15, "slope_cm-1_per_GPa": -1.6, "kinetic_energy_and_motion": "O 97%; bends WO₄ groups"}, {"frequency_cm-1": 320, "symmetry": "B2u", "allowed_in": "infrared", "gruneisen_parameter": 0.06, "slope_cm-1_per_GPa": 0.6, "kinetic_energy_and_motion": "O 88%; bends WO₄ groups"}, {"frequency_cm-1": 322, "symmetry": "B3g", "allowed_in": "Raman", "gruneisen_parameter": 0.76, "slope_cm-1_per_GPa": 8.4, "kinetic_energy_and_motion": "O 86%; bends WO₄ groups"}, {"frequency_cm-1": 324, "symmetry": "B2g", "allowed_in": "Raman", "gruneisen_parameter": 0.15, "slope_cm-1_per_GPa": 1.6, "kinetic_energy_and_motion": "O 91%; bends WO₄ groups"}, {"frequency_cm-1": 325, "symmetry": "B3u", "allowed_in": "infrared", "gruneisen_parameter": 1.05, "slope_cm-1_per_GPa": 11.7, "kinetic_energy_and_motion": "O 84%; bends WO₄ groups"}, {"frequency_cm-1": 328, "symmetry": "Ag", "allowed_in": "Raman", "gruneisen_parameter": 0.31, "slope_cm-1_per_GPa": 3.5, "kinetic_energy_and_motion": "O 95%; bends WO₄ groups"}, {"frequency_cm-1": 329, "symmetry": "Au", "allowed_in": "neither Raman nor infrared", "gruneisen_parameter": 0.55, "slope_cm-1_per_GPa": 6.2, "kinetic_energy_and_motion": "O 95%; bends WO₄ groups"}, {"frequency_cm-1": 330, "symmetry": "B1g", "allowed_in": "Raman", "gruneisen_parameter": 0.38, "slope_cm-1_per_GPa": 4.3, "kinetic_energy_and_motion": "O 84%; bends WO₄ groups"}, {"frequency_cm-1": 332, "symmetry": "B2u", "allowed_in": "infrared", "gruneisen_parameter": 0.7, "slope_cm-1_per_GPa": 8.0, "kinetic_energy_and_motion": "O 91%; bends WO₄ groups"}, {"frequency_cm-1": 335, "symmetry": "B1u", "allowed_in": "infrared", "gruneisen_parameter": 0.38, "slope_cm-1_per_GPa": 4.4, "kinetic_energy_and_motion": "O 85%; bends WO₄ groups"}, {"frequency_cm-1": 337, "symmetry": "B2g", "allowed_in": "Raman", "gruneisen_parameter": 0.65, "slope_cm-1_per_GPa": 7.5, "kinetic_energy_and_motion": "O 97%; bends WO₄ groups"}, {"frequency_cm-1": 340, "symmetry": "B1g", "allowed_in": "Raman", "gruneisen_parameter": 0.94, "slope_cm-1_per_GPa": 11.0, "kinetic_energy_and_motion": "O 94%; bends WO₄ groups"}, {"frequency_cm-1": 341, "symmetry": "B3u", "allowed_in": "infrared", "gruneisen_parameter": 0.7, "slope_cm-1_per_GPa": 8.2, "kinetic_energy_and_motion": "O 93%; bends WO₄ groups"}, {"frequency_cm-1": 342, "symmetry": "Ag", "allowed_in": "Raman", "gruneisen_parameter": 0.73, "slope_cm-1_per_GPa": 8.6, "kinetic_energy_and_motion": "O 89%; bends WO₄ groups"}, {"frequency_cm-1": 342, "symmetry": "B2g", "allowed_in": "Raman", "gruneisen_parameter": 0.59, "slope_cm-1_per_GPa": 7.0, "kinetic_energy_and_motion": "O 85%; bends WO₄ groups"}, {"frequency_cm-1": 343, "symmetry": "B3g", "allowed_in": "Raman", "gruneisen_parameter": 0.7, "slope_cm-1_per_GPa": 8.2, "kinetic_energy_and_motion": "O 97%; bends WO₄ groups"}, {"frequency_cm-1": 349, "symmetry": "B2u", "allowed_in": "infrared", "gruneisen_parameter": 0.91, "slope_cm-1_per_GPa": 10.9, "kinetic_energy_and_motion": "O 96%; bends WO₄ groups"}, {"frequency_cm-1": 350, "symmetry": "B2u", "allowed_in": "infrared", "gruneisen_parameter": 0.88, "slope_cm-1_per_GPa": 10.6, "kinetic_energy_and_motion": "O 89%; bends WO₄ groups"}, {"frequency_cm-1": 353, "symmetry": "B3g", "allowed_in": "Raman", "gruneisen_parameter": 0.87, "slope_cm-1_per_GPa": 10.5, "kinetic_energy_and_motion": "O 90%; bends WO₄ groups"}, {"frequency_cm-1": 354, "symmetry": "Au", "allowed_in": "neither Raman nor infrared", "gruneisen_parameter": 1.22, "slope_cm-1_per_GPa": 14.8, "kinetic_energy_and_motion": "O 86%; bends WO₄ groups"}, {"frequency_cm-1": 356, "symmetry": "B1g", "allowed_in": "Raman", "gruneisen_parameter": 0.93, "slope_cm-1_per_GPa": 11.3, "kinetic_energy_and_motion": "O 87%; bends WO₄ groups"}, {"frequency_cm-1": 358, "symmetry": "Au", "allowed_in": "neither Raman nor infrared", "gruneisen_parameter": 0.81, "slope_cm-1_per_GPa": 9.9, "kinetic_energy_and_motion": "O 94%; bends WO₄ groups"}, {"frequency_cm-1": 360, "symmetry": "Ag", "allowed_in": "Raman", "gruneisen_parameter": 0.96, "slope_cm-1_per_GPa": 11.8, "kinetic_energy_and_motion": "O 93%; bends WO₄ groups"}, {"frequency_cm-1": 361, "symmetry": "B3u", "allowed_in": "infrared", "gruneisen_parameter": 0.76, "slope_cm-1_per_GPa": 9.4, "kinetic_energy_and_motion": "O 82%; bends WO₄ groups"}, {"frequency_cm-1": 364, "symmetry": "B2g", "allowed_in": "Raman", "gruneisen_parameter": 0.87, "slope_cm-1_per_GPa": 10.9, "kinetic_energy_and_motion": "O 94%; bends WO₄ groups"}, {"frequency_cm-1": 368, "symmetry": "B1u", "allowed_in": "infrared", "gruneisen_parameter": 0.69, "slope_cm-1_per_GPa": 8.7, "kinetic_energy_and_motion": "O 81%; bends WO₄ groups"}, {"frequency_cm-1": 378, "symmetry": "Ag", "allowed_in": "Raman", "gruneisen_parameter": 1.31, "slope_cm-1_per_GPa": 17.1, "kinetic_energy_and_motion": "O 93%; bends WO₄ groups"}, {"frequency_cm-1": 380, "symmetry": "B1g", "allowed_in": "Raman", "gruneisen_parameter": 1.3, "slope_cm-1_per_GPa": 16.9, "kinetic_energy_and_motion": "O 86%; bends WO₄ groups"}, {"frequency_cm-1": 382, "symmetry": "Au", "allowed_in": "neither Raman nor infrared", "gruneisen_parameter": 1.15, "slope_cm-1_per_GPa": 15.1, "kinetic_energy_and_motion": "O 91%; bends WO₄ groups"}, {"frequency_cm-1": 386, "symmetry": "B2g", "allowed_in": "Raman", "gruneisen_parameter": 1.29, "slope_cm-1_per_GPa": 17.2, "kinetic_energy_and_motion": "O 84%; bends WO₄ groups"}, {"frequency_cm-1": 386, "symmetry": "B3u", "allowed_in": "infrared", "gruneisen_parameter": 1.41, "slope_cm-1_per_GPa": 18.7, "kinetic_energy_and_motion": "O 84%; bends WO₄ groups"}, {"frequency_cm-1": 387, "symmetry": "B1u", "allowed_in": "infrared", "gruneisen_parameter": 1.46, "slope_cm-1_per_GPa": 19.4, "kinetic_energy_and_motion": "O 87%; bends WO₄ groups"}, {"frequency_cm-1": 389, "symmetry": "B2u", "allowed_in": "infrared", "gruneisen_parameter": 1.23, "slope_cm-1_per_GPa": 16.5, "kinetic_energy_and_motion": "O 88%; bends WO₄ groups"}, {"frequency_cm-1": 391, "symmetry": "B3g", "allowed_in": "Raman", "gruneisen_parameter": 1.34, "slope_cm-1_per_GPa": 18.0, "kinetic_energy_and_motion": "O 84%; bends WO₄ groups"}, {"frequency_cm-1": 823, "symmetry": "B1u", "allowed_in": "infrared", "gruneisen_parameter": 0.12, "slope_cm-1_per_GPa": 3.5, "kinetic_energy_and_motion": "O 89%; stretches W–O antisymmetrically"}, {"frequency_cm-1": 824, "symmetry": "B3g", "allowed_in": "Raman", "gruneisen_parameter": 0.2, "slope_cm-1_per_GPa": 5.6, "kinetic_energy_and_motion": "O 89%; stretches W–O antisymmetrically"}, {"frequency_cm-1": 825, "symmetry": "Ag", "allowed_in": "Raman", "gruneisen_parameter": 0.15, "slope_cm-1_per_GPa": 4.2, "kinetic_energy_and_motion": "O 89%; stretches W–O antisymmetrically"}, {"frequency_cm-1": 826, "symmetry": "B3u", "allowed_in": "infrared", "gruneisen_parameter": 0.15, "slope_cm-1_per_GPa": 4.4, "kinetic_energy_and_motion": "O 89%; stretches W–O antisymmetrically"}, {"frequency_cm-1": 827, "symmetry": "B2g", "allowed_in": "Raman", "gruneisen_parameter": 0.16, "slope_cm-1_per_GPa": 4.5, "kinetic_energy_and_motion": "O 89%; stretches W–O antisymmetrically"}, {"frequency_cm-1": 835, "symmetry": "Au", "allowed_in": "neither Raman nor infrared", "gruneisen_parameter": 0.12, "slope_cm-1_per_GPa": 3.5, "kinetic_energy_and_motion": "O 89%; stretches W–O antisymmetrically"}, {"frequency_cm-1": 836, "symmetry": "B1g", "allowed_in": "Raman", "gruneisen_parameter": 0.19, "slope_cm-1_per_GPa": 5.4, "kinetic_energy_and_motion": "O 89%; stretches W–O antisymmetrically"}, {"frequency_cm-1": 837, "symmetry": "B2u", "allowed_in": "infrared", "gruneisen_parameter": 0.22, "slope_cm-1_per_GPa": 6.4, "kinetic_energy_and_motion": "O 89%; stretches W–O antisymmetrically"}, {"frequency_cm-1": 839, "symmetry": "Ag", "allowed_in": "Raman", "gruneisen_parameter": 0.16, "slope_cm-1_per_GPa": 4.7, "kinetic_energy_and_motion": "O 89%; stretches W–O antisymmetrically"}, {"frequency_cm-1": 839, "symmetry": "B1u", "allowed_in": "infrared", "gruneisen_parameter": 0.23, "slope_cm-1_per_GPa": 6.6, "kinetic_energy_and_motion": "O 89%; stretches W–O antisymmetrically"}, {"frequency_cm-1": 843, "symmetry": "B1g", "allowed_in": "Raman", "gruneisen_parameter": 0.31, "slope_cm-1_per_GPa": 8.9, "kinetic_energy_and_motion": "O 89%; stretches W–O antisymmetrically"}, {"frequency_cm-1": 863, "symmetry": "B2g", "allowed_in": "Raman", "gruneisen_parameter": 0.18, "slope_cm-1_per_GPa": 5.2, "kinetic_energy_and_motion": "O 90%; stretches W–O antisymmetrically"}, {"frequency_cm-1": 864, "symmetry": "B3g", "allowed_in": "Raman", "gruneisen_parameter": 0.15, "slope_cm-1_per_GPa": 4.6, "kinetic_energy_and_motion": "O 90%; stretches W–O antisymmetrically"}, {"frequency_cm-1": 867, "symmetry": "B2u", "allowed_in": "infrared", "gruneisen_parameter": 0.2, "slope_cm-1_per_GPa": 5.9, "kinetic_energy_and_motion": "O 90%; stretches W–O antisymmetrically"}, {"frequency_cm-1": 868, "symmetry": "B3u", "allowed_in": "infrared", "gruneisen_parameter": 0.07, "slope_cm-1_per_GPa": 2.2, "kinetic_energy_and_motion": "O 90%; stretches W–O antisymmetrically"}, {"frequency_cm-1": 871, "symmetry": "B1g", "allowed_in": "Raman", "gruneisen_parameter": 0.1, "slope_cm-1_per_GPa": 2.9, "kinetic_energy_and_motion": "O 90%; stretches W–O antisymmetrically"}, {"frequency_cm-1": 874, "symmetry": "B1u", "allowed_in": "infrared", "gruneisen_parameter": 0.14, "slope_cm-1_per_GPa": 4.2, "kinetic_energy_and_motion": "O 90%; stretches W–O antisymmetrically"}, {"frequency_cm-1": 876, "symmetry": "B2u", "allowed_in": "infrared", "gruneisen_parameter": 0.07, "slope_cm-1_per_GPa": 2.3, "kinetic_energy_and_motion": "O 90%; stretches W–O antisymmetrically"}, {"frequency_cm-1": 876, "symmetry": "Ag", "allowed_in": "Raman", "gruneisen_parameter": 0.17, "slope_cm-1_per_GPa": 5.1, "kinetic_energy_and_motion": "O 90%; stretches W–O antisymmetrically"}, {"frequency_cm-1": 877, "symmetry": "Au", "allowed_in": "neither Raman nor infrared", "gruneisen_parameter": 0.06, "slope_cm-1_per_GPa": 1.9, "kinetic_energy_and_motion": "O 90%; stretches W–O antisymmetrically"}, {"frequency_cm-1": 878, "symmetry": "B2g", "allowed_in": "Raman", "gruneisen_parameter": 0.18, "slope_cm-1_per_GPa": 5.5, "kinetic_energy_and_motion": "O 90%; stretches W–O antisymmetrically"}, {"frequency_cm-1": 880, "symmetry": "B1u", "allowed_in": "infrared", "gruneisen_parameter": 0.17, "slope_cm-1_per_GPa": 5.1, "kinetic_energy_and_motion": "O 90%; stretches W–O antisymmetrically"}, {"frequency_cm-1": 881, "symmetry": "B3u", "allowed_in": "infrared", "gruneisen_parameter": null, "slope_cm-1_per_GPa": null, "kinetic_energy_and_motion": "O 90%; stretches W–O antisymmetrically"}, {"frequency_cm-1": 884, "symmetry": "B3g", "allowed_in": "Raman", "gruneisen_parameter": 0.17, "slope_cm-1_per_GPa": 5.1, "kinetic_energy_and_motion": "O 90%; stretches W–O antisymmetrically"}, {"frequency_cm-1": 884, "symmetry": "B1g", "allowed_in": "Raman", "gruneisen_parameter": 0.17, "slope_cm-1_per_GPa": 5.3, "kinetic_energy_and_motion": "O 90%; stretches W–O antisymmetrically"}, {"frequency_cm-1": 889, "symmetry": "B3u", "allowed_in": "infrared", "gruneisen_parameter": 0.27, "slope_cm-1_per_GPa": 8.1, "kinetic_energy_and_motion": "O 90%; stretches W–O antisymmetrically"}, {"frequency_cm-1": 890, "symmetry": "B3g", "allowed_in": "Raman", "gruneisen_parameter": 0.29, "slope_cm-1_per_GPa": 9.0, "kinetic_energy_and_motion": "O 90%; stretches W–O antisymmetrically"}, {"frequency_cm-1": 892, "symmetry": "Au", "allowed_in": "neither Raman nor infrared", "gruneisen_parameter": 0.3, "slope_cm-1_per_GPa": 9.1, "kinetic_energy_and_motion": "O 90%; stretches W–O antisymmetrically"}, {"frequency_cm-1": 893, "symmetry": "Ag", "allowed_in": "Raman", "gruneisen_parameter": 0.3, "slope_cm-1_per_GPa": 9.2, "kinetic_energy_and_motion": "O 90%; stretches W–O antisymmetrically"}, {"frequency_cm-1": 966, "symmetry": "B2g", "allowed_in": "Raman", "gruneisen_parameter": 0.17, "slope_cm-1_per_GPa": 5.6, "kinetic_energy_and_motion": "O 92%; stretches W–O antisymmetrically"}, {"frequency_cm-1": 973, "symmetry": "B3g", "allowed_in": "Raman", "gruneisen_parameter": -0.01, "slope_cm-1_per_GPa": -0.5, "kinetic_energy_and_motion": "O 93%; stretches W–O"}, {"frequency_cm-1": 981, "symmetry": "Au", "allowed_in": "neither Raman nor infrared", "gruneisen_parameter": 0.02, "slope_cm-1_per_GPa": 0.5, "kinetic_energy_and_motion": "O 94%; stretches W–O"}, {"frequency_cm-1": 984, "symmetry": "B3u", "allowed_in": "infrared", "gruneisen_parameter": 0.03, "slope_cm-1_per_GPa": 1.0, "kinetic_energy_and_motion": "O 93%; stretches W–O antisymmetrically"}, {"frequency_cm-1": 995, "symmetry": "B2u", "allowed_in": "infrared", "gruneisen_parameter": 0.04, "slope_cm-1_per_GPa": 1.4, "kinetic_energy_and_motion": "O 94%; stretches W–O"}, {"frequency_cm-1": 1000, "symmetry": "B1g", "allowed_in": "Raman", "gruneisen_parameter": 0.12, "slope_cm-1_per_GPa": 4.1, "kinetic_energy_and_motion": "O 93%; stretches W–O antisymmetrically"}, {"frequency_cm-1": 1008, "symmetry": "B1u", "allowed_in": "infrared", "gruneisen_parameter": 0.11, "slope_cm-1_per_GPa": 3.9, "kinetic_energy_and_motion": "O 93%; stretches W–O antisymmetrically"}, {"frequency_cm-1": 1012, "symmetry": "B3u", "allowed_in": "infrared", "gruneisen_parameter": 0.17, "slope_cm-1_per_GPa": 5.8, "kinetic_energy_and_motion": "O 99%; stretches W–O"}, {"frequency_cm-1": 1013, "symmetry": "B2u", "allowed_in": "infrared", "gruneisen_parameter": 0.13, "slope_cm-1_per_GPa": 4.4, "kinetic_energy_and_motion": "O 99%; stretches W–O symmetrically"}, {"frequency_cm-1": 1016, "symmetry": "B1g", "allowed_in": "Raman", "gruneisen_parameter": 0.11, "slope_cm-1_per_GPa": 4.0, "kinetic_energy_and_motion": "O 99%; stretches W–O symmetrically"}, {"frequency_cm-1": 1016, "symmetry": "Ag", "allowed_in": "Raman", "gruneisen_parameter": 0.1, "slope_cm-1_per_GPa": 3.5, "kinetic_energy_and_motion": "O 100%; stretches W–O symmetrically"}, {"frequency_cm-1": 1016, "symmetry": "Au", "allowed_in": "neither Raman nor infrared", "gruneisen_parameter": 0.13, "slope_cm-1_per_GPa": 4.4, "kinetic_energy_and_motion": "O 99%; stretches W–O symmetrically"}, {"frequency_cm-1": 1018, "symmetry": "B2g", "allowed_in": "Raman", "gruneisen_parameter": 0.12, "slope_cm-1_per_GPa": 4.1, "kinetic_energy_and_motion": "O 99%; stretches W–O symmetrically"}, {"frequency_cm-1": 1019, "symmetry": "B1u", "allowed_in": "infrared", "gruneisen_parameter": 0.13, "slope_cm-1_per_GPa": 4.7, "kinetic_energy_and_motion": "O 99%; stretches W–O symmetrically"}, {"frequency_cm-1": 1023, "symmetry": "Au", "allowed_in": "neither Raman nor infrared", "gruneisen_parameter": 0.18, "slope_cm-1_per_GPa": 6.3, "kinetic_energy_and_motion": "O 98%; stretches W–O"}, {"frequency_cm-1": 1024, "symmetry": "B3g", "allowed_in": "Raman", "gruneisen_parameter": 0.16, "slope_cm-1_per_GPa": 5.7, "kinetic_energy_and_motion": "O 98%; stretches W–O"}, {"frequency_cm-1": 1025, "symmetry": "B2u", "allowed_in": "infrared", "gruneisen_parameter": 0.18, "slope_cm-1_per_GPa": 6.3, "kinetic_energy_and_motion": "O 98%; stretches W–O"}, {"frequency_cm-1": 1028, "symmetry": "B2g", "allowed_in": "Raman", "gruneisen_parameter": 0.09, "slope_cm-1_per_GPa": 3.3, "kinetic_energy_and_motion": "O 99%; stretches W–O symmetrically"}, {"frequency_cm-1": 1032, "symmetry": "Ag", "allowed_in": "Raman", "gruneisen_parameter": 0.11, "slope_cm-1_per_GPa": 3.8, "kinetic_energy_and_motion": "O 100%; stretches W–O symmetrically"}], "bulk_modulus_GPa": 29, "percent_change_of_axes_for_1_percent_of_volume": {"a": 0.59, "b": 0.16, "c": 0.25}}, "ground_state": {"method": "r²SCAN", "program": "dft", "energy_above_hull_meV_per_atom": 9, "magnetic_order": "none"}, "notes_on_the_results": {"notes": ["The lines at 9, 42, 49, 63, 64, 66, 68, 71, 85, 85, 87, 90, 93, 104, 118, 122, 126, 151, 154, 187, 279 and 881 cm⁻¹ move too unevenly on the two sides to have a single slope. Squeezing and stretching give Grüneisen parameters of 6.84 and −162.77 at 9 cm⁻¹; 2.30 and −6.19 at 42 cm⁻¹; 4.09 and −2.25 at 49 cm⁻¹; 3.79 and −0.86 at 63 cm⁻¹; 2.17 and −0.91 at 64 cm⁻¹; 5.21 and −2.85 at 66 cm⁻¹; 1.13 and −1.39 at 68 cm⁻¹; 3.26 and −0.83 at 71 cm⁻¹; 1.34 and −0.59 at 85 cm⁻¹; 2.85 and 0.70 at 85 cm⁻¹; 4.80 and 1.16 at 87 cm⁻¹; 1.21 and −0.73 at 90 cm⁻¹; 2.77 and 1.05 at 93 cm⁻¹; −0.07 and −1.52 at 104 cm⁻¹; 4.67 and 2.63 at 118 cm⁻¹; −0.65 and −2.54 at 122 cm⁻¹; 1.60 and 0.25 at 126 cm⁻¹; 1.57 and 0.57 at 151 cm⁻¹; 0.86 and −0.95 at 154 cm⁻¹; 1.15 and 0.12 at 187 cm⁻¹; 0.64 and −0.08 at 279 cm⁻¹; 0.08 and 0.25 at 881 cm⁻¹. Any other figure for such a line is the mean of the two sides', and counts as no value.", "The lowest frequency is too near zero to tell whether the crystal would distort, since for such a vibration a real one under 20 cm⁻¹ can't be told from an imaginary one.", "In its harmonic spectrum, by frozen waves, a mode at Γ or on the zone's boundary is too soft, beside the calculation's noise, to be sure of its frequency or that it's real."]}, "run_times": {"this_property": ["r²SCAN relaxation in a fixed cell, 6 runs (68 atoms, 36 k-points): from 52 s (2 steps) to 1.9 min (6 steps) on 16 vCPUs (AMD EPYC), summing to 8.7 min.", "r²SCAN DFPT Γ-point phonons with their ground state, 3 runs (68 atoms, 8 k-points): 3.3 to 8.7 min each on 16 vCPUs, summing to 18 min.", "Together these used 7.0 vCPU-hours."]}}